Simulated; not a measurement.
{"formula": "TlClO4", "space_group": "Pnma", "property": "Seebeck coefficient against doping and temperature", "of": {"carriers": "holes"}, "method": {"name": "Boltzmann equation at a constant relaxation time, on r²SCAN's bands with spin–orbit coupling", "program": "The DFT code and BoltzTraP2 26.3.1", "known_error": "In our only tests with gaps over 1 eV in r²SCAN, on three oxides and TiCoSb, whose gaps reach 2.2 eV, it fell short of all 14 measured coefficients, typically by a third. Our checks add no k-points between the lines that a note describes, so a value can occasionally be off by several times what they show, above all where many bands cross near an edge, as in a supercell."}, "notes": ["Each mass is that of one parabolic band with as many holes and the same conductivity or Seebeck coefficient.", "The values without an axis are for grains of all orientations side by side.", "While one sign of carrier conducts, the coefficient depends on how the relaxation time changes with energy, and not on its length. The second set of values has scattering in proportion to the density of states, which in doped crystals missed measurements by more, nearly always falling short, and sometimes had the wrong sign.", "Doping only moves the Fermi level in the static crystal's bands, which is crude at 10²¹ per cm³. Phonon drag and polarons are left out, and whether the crystal can be so doped or so heated isn't calculated.", "The remaining notes are on the crystal's structure and ground state.", "The gap in r²SCAN is typically 20 to 30% too narrow, by our tests.", "With spin–orbit coupling a gap in r²SCAN is usually too narrow, so it needn't be nearer the real one than the gap without."], "caution": "Some of these results are doubtful; see the notes after them.", "values": {"net_doping_per_cm3": [1e+18, 1e+19, 1e+20, 1e+21], "seebeck_coefficient_microvolt_per_K": {"300 K": [638, 440, 246, 86], "600 K": [733, 535, 338, 156], "900 K": [788, 589, 392, 200]}, "seebeck_coefficient_with_scattering_by_density_of_states_microvolt_per_K": {"300 K": [591, 393, 198, 28], "600 K": [672, 474, 277, 89], "900 K": [728, 529, 332, 139]}, "seebeck_coefficient_by_axis_microvolt_per_K": {"a": {"300 K": [627, 429, 234, 68], "600 K": [706, 508, 311, 121], "900 K": [753, 554, 356, 161]}, "b": {"300 K": [713, 515, 319, 149], "600 K": [830, 631, 434, 244], "900 K": [865, 666, 468, 270]}, "c": {"300 K": [635, 437, 243, 78], "600 K": [718, 520, 322, 134], "900 K": [765, 566, 368, 174]}}, "conductivity_over_relaxation_time_1e18_per_ohm_m_s": {"300 K": [0.012, 0.12, 1.2, 8.9], "600 K": [0.008, 0.08, 0.78, 6.4], "900 K": [0.0053, 0.053, 0.52, 4.6]}, "conductivity_over_relaxation_time_by_axis_1e18_per_ohm_m_s": {"a": {"300 K": [0.015, 0.15, 1.4, 9.7], "600 K": [0.0086, 0.086, 0.83, 6.2], "900 K": [0.0049, 0.049, 0.48, 3.9]}, "b": {"300 K": [0.0031, 0.031, 0.33, 4.3], "600 K": [0.0042, 0.042, 0.42, 4.5], "900 K": [0.0042, 0.042, 0.42, 4.3]}, "c": {"300 K": [0.018, 0.18, 1.7, 13], "600 K": [0.011, 0.11, 1.1, 8.4], "900 K": [0.0067, 0.067, 0.66, 5.5]}}, "fermi_level_below_the_valence_band_top_eV": {"300 K": [-0.13, -0.07, -0.01, 0.09], "600 K": [-0.33, -0.21, -0.09, 0.05], "900 K": [-0.56, -0.38, -0.2, -0.01]}, "conductivity_mass_in_electron_masses": {"300 K": [2.3, 2.3, 2.4, 3.2], "600 K": [3.5, 3.5, 3.6, 4.4], "900 K": [5.3, 5.3, 5.4, 6.2]}, "seebeck_mass_in_electron_masses": {"300 K": [3.1, 3.1, 3.1, 3.0], "600 K": [3.2, 3.2, 3.2, 3.2], "900 K": [3.3, 3.3, 3.2, 3.2]}, "highest_power_factor_over_relaxation_time_1e10_W_per_m_K2_s": {"300 K": 8.6, "600 K": 16, "900 K": 18}, "doping_at_that_power_factor_per_cm3": {"300 K": 3e+20, "600 K": 8e+20, "900 K": 1e+21}, "seebeck_coefficient_at_that_power_factor_microvolt_per_K": {"300 K": 158, "600 K": 175, "900 K": 200}, "gap_of_these_bands_eV": 5.07}, "structure": {"cell": {"a": 9.28, "b": 5.77, "c": 7.476}, "sites": [["Tl", "4c", 0.1782, 0.25, 0.1673], ["Cl", "4c", 0.0723, 0.25, 0.6901], ["O", "4c", 0.192, 0.25, 0.5652], ["O", "4c", 0.4369, 0.25, 0.9041], ["O", "8d", 0.0822, 0.045, 0.8035]], "relaxed_in": "r²SCAN", "starting_structure": "a calculated one from the Materials Cloud three-dimensional crystals database, as copied in the data set Massive Atomic Diversity"}, "ground_state": {"method": "r²SCAN", "program": "dft", "energy_above_hull_meV_per_atom": 104, "magnetic_order": "none"}, "notes_on_the_results": {"notes": ["The bands have a gap of 5.07 eV, against a gap of 5.35 eV without spin–orbit coupling.", "Within 0.3 eV of their top, the valence bands have maxima at Γ (one valley) and at the zone-boundary point k = (0.5, 0.5, 0) (one valley, shared by 2 bands, 0.19 eV lower). Here k is in the reciprocal axes of the conventional cell. Valleys with a barrier of under 15 meV between them count as one. Where two bands cross, the interpolation can make the crossing look like a valley.", "The sums count the calculated bands' states within 1.2 eV of the band edges, with BoltzTraP2's limit on the Fermi function's argument (fd._FD_XMAX) set to 60. For the second set, our script finds the mean squared velocity at each energy in bins of 0.005 meV, on up to eight randomly shifted k-meshes.", "BoltzTraP2 interpolated the bands from 313 k-points that symmetry leaves distinct, and misses further points near the edges by about 1 meV. The crystal's lattice planes lie up to 9.3 Å apart, so each k-point near a band edge was put on a line of 12 across the zone, at right angles to those planes. As a check, the sums were repeated with lines of half as many, and with a Fourier series that is smoother from one line to the next, each time with other random shifts. That changes the given tables of Seebeck coefficients and conductivities by 3% or less, with a coefficient's size taken as at least 86 μV/K and at most 500.", "The highest power factor is sought among the dopings of 10¹⁷ to 10²¹ per cm³ that give the coefficient the carriers' own sign, and leave the Fermi level within 0.5 eV of the gap. At 900 K it is still rising at one of those limits.", "The remaining notes are on the crystal's structure and ground state.", "Learned potentials relaxed some other structures of this formula and put them higher, and DFT didn't calculate them, so one may still be lower."]}, "run_times": {"this_property": ["r²SCAN+SOC single point with band energies, 3 runs (24 atoms, 24 k-points): from 30 s (bands at 8 k-points) to 2.3 min (bands at 112 k-points) on 16 vCPUs (Intel Xeon), summing to 3.4 min.", "r²SCAN+SOC single point with band energies (24 atoms, 24 k-points, bands at 209 k-points): 2.0 min on 16 vCPUs (Intel Xeon).", "BoltzTraP2, band interpolation and Boltzmann transport, 3 runs (24 atoms, 20 bands): from 32 s (313 irreducible k-points) to 36 s (176 irreducible k-points) on 4 vCPUs (Intel Xeon), summing to 1.7 min.", "BoltzTraP2, band interpolation and search for valleys (24 atoms, 20 bands, 110 irreducible k-points): 3 s on 4 vCPUs (AMD EPYC).", "Together these used 93 vCPU-minutes."]}}